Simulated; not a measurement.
{"material": "amorphous SiO₂/largely crystalline HfO₂ with an oxide layer of 75% Al and 25% W", "family": "dipole layers between amorphous silica and largely crystalline hafnia", "design": {"dopant": "W", "codopant": "Al", "share": 75}, "added_cations_1e14_per_cm2": {"Al": 5.44, "W": 1.81}, "method": "Learned potentials made this structure. NEP89 quenched the two films, and PET-MAD relaxed them, and then, with every mass set to 25 u, melted the middle of the stack at 5000 K, held it at 3200 K for 4.5 ps, cooled it to 1400 K in 9 ps and then to 100 K, and relaxed it. r²SCAN at 500 eV (PAW, Γ point, dipole correction) then relaxed it for up to 12 steps, towards 0.12 eV/Å. Atoms tagged 0 stayed where the potentials put them, and those tagged 2 moved as one body. The undoped stacks' and crystalline oxides' values were calculated beforehand in the DFT code, with the same PAW files. A threshold shift is the vacuum step of a blank, which is the same stack with a layer of HfO₂, less this stack's.", "check_against_measurements": "This method missed its check: for six elements, differences between mean shifts were 0.32 V off, where 0.25 was allowed and predicting no change gives 0.44. That supports a large change's direction, and not its size. The other quantities are unchecked. Measured with Al alone, in other stacks: +40 mV for each 10¹⁴/cm² (Suarez-Segovia et al., IEEE Electron Device Letters), and +0.12 V for 0.56 nm of its oxide (Zheng et al., IEEE Transactions on Electron Devices, 2022). No measured shift was compared for W.", "limits": "There is no silicon channel, gate metal or fixed charge, and the layer was put at the interface by hand. The potentials have no explicit long-range electrostatics. PET-MAD's energies favour large dipoles more than r²SCAN's do, so it probably exaggerates differences between layers. The slab's free faces can set its gap. The melt's height is fixed by an assumed volume for each oxide, which the added thickness mostly repeats.", "note": "This is one small glass. Its step scatters from glass to glass by 0.6 to 1.2 V, depending on the layer, so only the mean of many is a prediction. A state's shares are as the DFT code divides it among the atoms, and another division would give other shares.", "zero_of_the_shifts": "The blank only adds HfO₂ to HfO₂, which should shift nothing, yet its vacuum step lies 0.26 ± 0.05 V from that of the stack with no layer, for an unknown cause. So the zero of these shifts is unsure by about that much, and those from the blank were mostly more negative than the measured ones.", "threshold_shift_of_all_cells_V": {"mean": 0.065, "standard_error": 0.077, "cells": 125, "mean_from_the_stack_with_no_layer": 0.329}, "r2SCAN": {"vacuum_step_hafnia_less_silica_eV": -4.066, "slab_gap_eV": 2.259, "highest_filled_state_shares": {"O": 0.96, "Si": 0.04, "Hf": 0.0, "Al": 0.01, "W": 0.0}, "lowest_empty_state_shares": {"O": 0.39, "Si": 0.0, "Hf": 0.05, "Al": 0.02, "W": 0.53}, "threshold_shift_V": 2.142, "largest_force_left_eV_per_angstrom": 0.073, "dopants": {"Al": {"effective_coordination_number": 3.94, "oxygen_bond_angstrom": 1.764, "share_of_its_oxygens_on_Si": 0.43, "share_of_its_oxygens_on_Hf": 0.43}, "W": {"effective_coordination_number": 4.04, "oxygen_bond_angstrom": 1.802, "share_of_its_oxygens_on_Si": 0.11, "share_of_its_oxygens_on_Hf": 0.44}}, "Si_O_Si_bridges": 42, "oxygens_on_one_Si": 12, "O_O_bonds": 0}, "structure_from_the_learned_potentials": {"cell_angstrom": [10.5, 10.5, 29.0], "elements": "O O O O O Si O Si O O O O Si O Si O Si O Si O O O O Si O Si Si Si O Si O O O Si O Si Si O Si Si O O Si O O Si O Si O O O O O O O Si Si O O O O Si O O O O O O Si O O Si O O O O Hf O Hf Hf Hf Hf O O O O O O O Hf O O O O O O Hf O Hf Hf O O O O O O Hf O O O O Hf O Hf O O O Hf O Hf O O O O Hf O O O O O Hf Hf Hf O O Hf Hf O O Hf O Hf Hf Hf Al O O O O O Al O Al O O W Al O O O O O O Al O Al W", "tags": "11101000101010011001111111101001000111111101001000110011101000000100001011211122222121222121112122121111212211212121222222112212221211111211211211111111111111111111111", "positions_angstrom": [[4.478, 1.645, 10.44], [2.667, 8.428, 11.953], [6.81, 7.975, 11.651], [7.817, 4.798, 7.968], [0.083, 4.318, 12.136], [1.522, 1.25, 6.217], [5.402, 3.393, 7.711], [4.64, 0.647, 6.348], [6.684, 10.199, 12.946], [2.52, 8.545, 5.397], [4.297, 4.568, 9.728], [1.077, 5.396, 6.698], [4.656, 0.35, 9.496], [9.558, 6.74, 7.929], [8.636, 4.002, 6.812], [9.334, 0.971, 8.99], [1.343, 8.057, 12.856], [3.071, 0.876, 6.103], [10.462, 2.067, 8.57], [6.57, 4.834, 14.548], [0.823, 9.6, 13.182], [7.257, 6.559, 9.54], [5.004, 1.729, 13.16], [9.883, 5.752, 11.764], [9.07, 2.0, 11.382], [1.236, 0.38, 12.253], [4.873, 9.606, 16.352], [1.106, 8.886, 6.114], [8.543, 5.798, 12.632], [4.436, 5.568, 5.716], [0.708, 10.421, 5.654], [0.524, 2.79, 9.946], [4.964, 9.688, 5.715], [10.241, 6.297, 6.51], [1.336, 2.779, 5.612], [6.842, 9.598, 11.478], [3.19, 7.297, 10.922], [8.313, 9.941, 10.908], [3.919, 1.815, 11.989], [9.354, 0.586, 10.564], [2.287, 7.531, 9.61], [9.538, 5.502, 10.175], [2.011, 4.146, 6.244], [0.384, 0.091, 10.876], [1.316, 8.785, 7.741], [4.153, 4.334, 8.196], [0.741, 1.894, 12.661], [5.995, 3.208, 6.187], [0.04, 7.7, 5.732], [4.352, 5.691, 7.337], [0.258, 7.102, 12.033], [4.711, 7.4, 10.297], [7.597, 3.036, 6.081], [9.241, 5.176, 5.842], [3.219, 10.062, 9.44], [0.003, 2.825, 11.532], [6.168, 6.85, 10.678], [9.753, 3.099, 7.553], [5.846, 5.601, 11.801], [5.626, 4.54, 5.322], [3.855, 8.33, 7.636], [4.02, 8.399, 6.006], [4.667, 7.1, 5.27], [5.421, 1.825, 5.583], [1.115, 1.322, 7.762], [5.8, 9.992, 10.284], [2.792, 3.655, 7.597], [5.012, 0.698, 7.932], [2.661, 8.774, 8.658], [3.067, 4.83, 5.202], [3.4, 3.316, 12.102], [8.626, 5.834, 8.898], [4.534, 10.273, 17.826], [5.737, 3.03, 19.504], [2.204, 2.003, 23.797], [2.068, 5.455, 20.124], [2.321, 6.784, 18.514], [5.765, 8.356, 20.096], [7.454, 8.401, 23.37], [2.202, 5.815, 22.274], [0.453, 8.402, 23.372], [0.454, 3.151, 23.372], [7.454, 6.928, 21.982], [9.225, 0.006, 20.059], [0.453, 9.653, 21.788], [1.83, 7.145, 16.755], [0.454, 1.68, 21.982], [5.705, 7.256, 23.796], [0.454, 4.402, 21.789], [5.948, 6.953, 18.675], [9.201, 9.695, 23.743], [2.319, 8.332, 19.897], [2.077, 2.925, 20.19], [3.784, 8.85, 15.538], [9.202, 2.003, 23.796], [5.338, 3.377, 16.476], [3.954, 8.401, 23.373], [7.452, 1.678, 21.982], [5.609, 1.722, 17.89], [5.703, 5.814, 22.274], [7.804, 7.993, 18.752], [4.122, 5.991, 15.551], [5.732, 5.546, 20.093], [6.155, 8.496, 16.693], [2.203, 7.254, 23.798], [7.445, 0.486, 18.114], [5.702, 0.565, 22.271], [9.203, 7.254, 23.797], [5.638, 0.386, 20.098], [0.211, 5.176, 17.892], [3.951, 4.401, 21.791], [0.636, 9.511, 19.724], [7.453, 9.652, 21.786], [0.394, 3.68, 16.369], [3.951, 9.651, 21.789], [7.316, 2.185, 14.739], [2.201, 9.696, 23.746], [2.203, 0.566, 22.272], [0.454, 6.929, 21.983], [9.203, 0.566, 22.271], [5.703, 2.005, 23.797], [5.703, 4.446, 23.748], [8.898, 4.353, 15.774], [0.125, 7.808, 18.86], [7.453, 3.15, 23.372], [3.954, 1.679, 21.983], [9.849, 1.987, 16.318], [3.953, 6.927, 21.986], [7.451, 4.402, 21.789], [2.2, 4.446, 23.749], [7.44, 4.143, 19.544], [9.204, 5.815, 22.273], [7.327, 9.731, 19.706], [3.632, 5.037, 18.095], [9.175, 5.515, 20.056], [4.049, 9.397, 19.68], [3.817, 3.875, 19.708], [9.203, 4.444, 23.745], [2.369, 0.303, 20.09], [9.299, 1.482, 18.102], [5.704, 9.696, 23.745], [0.425, 4.131, 19.721], [9.244, 6.594, 18.194], [3.953, 3.15, 23.373], [4.103, 4.695, 11.414], [8.294, 9.795, 15.176], [8.973, 7.282, 16.273], [1.765, 7.272, 14.152], [7.368, 5.523, 18.026], [5.577, 0.426, 15.704], [2.0, 1.63, 18.883], [0.794, 2.813, 18.165], [6.161, 0.897, 14.053], [0.637, 0.408, 18.303], [3.003, 5.948, 11.721], [7.655, 8.271, 15.573], [6.957, 5.943, 13.188], [4.131, 7.702, 18.339], [6.989, 7.45, 14.166], [3.64, 2.187, 18.366], [7.493, 2.915, 17.586], [2.251, 3.764, 15.914], [9.139, 2.928, 19.605], [3.811, 4.491, 16.317], [2.827, 0.617, 12.16], [2.941, 7.276, 15.395], [7.241, 3.642, 15.714]]}, "structure_after_r2SCAN": {"cell_angstrom": [10.5, 10.5, 29.0], "elements": "O O O O O Si O Si O O O O Si O Si O Si O Si O O O O Si O Si Si Si O Si O O O Si O Si Si O Si Si O O Si O O Si O Si O O O O O O O Si Si O O O O Si O O O O O O Si O O Si O O O O Hf O Hf Hf Hf Hf O O O O O O O Hf O O O O O O Hf O Hf Hf O O O O O O Hf O O O O Hf O Hf O O O Hf O Hf O O O O Hf O O O O O Hf Hf Hf O O Hf Hf O O Hf O Hf Hf Hf Al O O O O O Al O Al O O W Al O O O O O O Al O Al W", "tags": "11101000101010011001111111101001000111111101001000110011101000000100001011211122222121222121112122121111212211212121222222112212221211111211211211111111111111111111111", "positions_angstrom": [[4.565, 1.529, 10.544], [2.652, 8.322, 11.987], [6.835, 7.885, 11.621], [7.817, 4.798, 7.968], [0.103, 4.248, 12.139], [1.522, 1.25, 6.217], [5.402, 3.393, 7.711], [4.64, 0.647, 6.348], [6.609, 10.059, 12.875], [2.52, 8.545, 5.397], [4.279, 4.516, 9.734], [1.077, 5.396, 6.698], [4.676, 0.302, 9.484], [9.558, 6.74, 7.929], [8.636, 4.002, 6.812], [9.338, 0.966, 8.999], [1.302, 7.965, 12.843], [3.071, 0.876, 6.103], [10.462, 2.067, 8.57], [6.677, 4.468, 14.528], [0.819, 9.513, 13.207], [7.246, 6.517, 9.543], [4.898, 1.588, 13.328], [9.877, 5.665, 11.752], [9.077, 1.942, 11.407], [1.217, 0.298, 12.271], [4.862, 9.11, 16.262], [1.106, 8.886, 6.114], [8.549, 5.644, 12.659], [4.436, 5.568, 5.716], [0.708, 10.421, 5.654], [0.539, 2.742, 9.969], [4.964, 9.688, 5.715], [10.241, 6.297, 6.51], [1.336, 2.779, 5.612], [6.841, 9.492, 11.399], [3.163, 7.218, 10.917], [8.314, 9.897, 10.895], [3.922, 1.713, 12.05], [9.351, 0.543, 10.556], [2.288, 7.522, 9.609], [9.516, 5.436, 10.177], [2.011, 4.146, 6.244], [0.37, 0.028, 10.898], [1.316, 8.785, 7.741], [4.153, 4.334, 8.196], [0.73, 1.818, 12.697], [5.995, 3.208, 6.187], [0.04, 7.7, 5.732], [4.352, 5.691, 7.337], [0.195, 7.051, 12.007], [4.696, 7.312, 10.344], [7.597, 3.036, 6.081], [9.241, 5.176, 5.842], [3.217, 10.054, 9.458], [0.014, 2.755, 11.54], [6.159, 6.763, 10.683], [9.753, 3.099, 7.553], [5.829, 5.468, 11.779], [5.626, 4.54, 5.322], [3.855, 8.33, 7.636], [4.02, 8.399, 6.006], [4.667, 7.1, 5.27], [5.421, 1.825, 5.583], [1.115, 1.322, 7.762], [5.824, 9.875, 10.19], [2.792, 3.655, 7.597], [5.012, 0.698, 7.932], [2.661, 8.774, 8.658], [3.067, 4.83, 5.202], [3.445, 3.23, 12.158], [8.626, 5.834, 8.898], [4.473, 9.69, 17.75], [5.692, 2.406, 19.434], [2.173, 1.324, 23.675], [2.067, 4.804, 20.028], [2.246, 6.147, 18.37], [5.727, 7.714, 19.974], [7.423, 7.721, 23.248], [2.171, 5.135, 22.153], [0.422, 7.722, 23.251], [0.423, 2.471, 23.25], [7.423, 6.248, 21.86], [9.192, -0.664, 19.962], [0.422, 8.973, 21.666], [1.807, 6.655, 16.644], [0.423, 1.0, 21.861], [5.673, 6.576, 23.674], [0.423, 3.723, 21.668], [5.9, 6.306, 18.565], [9.17, 9.015, 23.622], [2.262, 7.686, 19.762], [2.046, 2.272, 20.082], [3.815, 8.344, 15.419], [9.171, 1.324, 23.674], [5.344, 2.93, 16.434], [3.923, 7.721, 23.252], [7.421, 0.998, 21.86], [5.585, 1.118, 17.799], [5.672, 5.135, 22.152], [7.779, 7.295, 18.67], [4.018, 5.478, 15.386], [5.716, 4.909, 19.984], [6.168, 8.058, 16.649], [2.172, 6.574, 23.677], [7.422, -0.158, 18.013], [5.671, -0.114, 22.15], [9.172, 6.574, 23.676], [5.62, -0.273, 19.994], [0.319, 4.609, 17.808], [3.92, 3.721, 21.669], [0.586, 8.862, 19.586], [7.422, 8.972, 21.665], [0.406, 3.073, 16.246], [3.92, 8.971, 21.667], [7.306, 1.819, 14.769], [2.17, 9.016, 23.625], [2.171, -0.114, 22.151], [0.422, 6.249, 21.861], [9.172, -0.114, 22.149], [5.672, 1.325, 23.675], [5.671, 3.767, 23.627], [8.915, 3.889, 15.932], [0.034, 7.166, 18.741], [7.422, 2.47, 23.251], [3.922, 0.999, 21.862], [9.82, 1.405, 16.202], [3.922, 6.248, 21.864], [7.42, 3.722, 21.667], [2.169, 3.766, 23.628], [7.418, 3.488, 19.412], [9.172, 5.135, 22.152], [7.306, 9.061, 19.576], [3.595, 4.445, 17.964], [9.126, 4.858, 19.894], [4.007, 8.741, 19.556], [3.772, 3.254, 19.573], [9.172, 3.764, 23.624], [2.337, -0.342, 19.966], [9.261, 0.864, 17.958], [5.673, 9.016, 23.624], [0.407, 3.495, 19.593], [9.212, 5.927, 17.985], [3.922, 2.47, 23.252], [4.068, 4.61, 11.403], [8.293, 9.364, 15.106], [8.899, 6.774, 16.151], [1.66, 7.102, 14.113], [7.285, 4.862, 17.844], [5.542, -0.003, 15.695], [1.976, 0.996, 18.762], [0.796, 2.201, 18.036], [6.068, 0.633, 14.052], [0.598, -0.211, 18.197], [2.95, 5.854, 11.693], [7.626, 7.846, 15.479], [6.944, 5.607, 13.147], [4.092, 7.066, 18.231], [6.814, 7.126, 14.096], [3.611, 1.586, 18.243], [7.463, 2.283, 17.562], [2.257, 3.186, 15.798], [9.139, 2.283, 19.492], [3.783, 3.973, 16.163], [2.804, 0.537, 12.173], [2.891, 6.82, 15.26], [7.205, 3.266, 15.748]]}, "run_times": ["melt and quench of 2 cells with the learned potential PET-MAD, 64 runs (167 atoms): 2,477 to 5,431 s each on 4 vCPUs (AMD EPYC, Intel Xeon).", "r²SCAN relaxation, 128 runs (167 atoms): 90 to 1,024 s each on 16 vCPUs (AMD EPYC, Intel Xeon).", "HSE06 single point, 4 runs (167 atoms): 403 to 511 s each on 16 vCPUs (AMD EPYC)."]}